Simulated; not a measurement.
{"formula": "SiTeS", "space_group": "P2_1/c", "property": "Seebeck coefficient against doping and temperature", "of": {"carriers": "electrons"}, "method": {"name": "Boltzmann equation at a constant relaxation time, on HSE06's bands with spin–orbit coupling, as our own script fitted them to its levels and r²SCAN's", "program": "The DFT code and BoltzTraP2 26.3.1"}, "notes": ["BoltzTraP2 interpolated the bands from 380 k-points that symmetry leaves distinct, and misses further points near the edges by about 2 meV.", "Each mass is that of one parabolic band with as many electrons and the same conductivity or Seebeck coefficient.", "The values without an axis are for grains of all orientations side by side. In so low a symmetry the axes are the conductivity's principal ones, which are found anew at each doping and temperature.", "While one sign of carrier conducts, the coefficient depends on how the relaxation time changes with energy, and not on its length. The second set of values has scattering in proportion to the density of states, which in doped crystals missed measurements by more, nearly always falling short, and sometimes had the wrong sign.", "The highest power factor is sought among the dopings of 10¹⁷ to 10²¹ per cm³ that give the coefficient the carriers' own sign, and leave the Fermi level within 0.5 eV of the gap.", "Doping only moves the Fermi level in the static crystal's bands, which is crude at 10²¹ per cm³. Phonon drag and polarons are left out, and whether the crystal can be so doped or so heated isn't calculated.", "The remaining notes are on the crystal's structure and ground state.", "The gap in r²SCAN+rVV10 is typically 20 to 30% too narrow, by our tests."], "caution": "Some of these results are doubtful; see the notes after them.", "structure": {"cell": {"a": 7.453, "b": 7.688, "c": 6.668, "beta": 113.81}, "sites": [["Si", "4e", 0.1302, 0.1245, 0.1346], ["Te", "4e", 0.2853, 0.1142, 0.5475], ["S", "4e", 0.1845, 0.6217, 0.5176]], "relaxed_in": "r²SCAN+rVV10", "starting_structure": "a calculated one, made by putting other elements into a structure from the Materials Project or the Crystallography Open Database and relaxing it with the learned potential PET-OMat"}, "values": {"net_doping_per_cm3": [1e+18, 1e+19, 1e+20, 1e+21], "seebeck_coefficient_microvolt_per_K": {"300 K": [-585, -387, -196, -45], "600 K": [-661, -462, -266, -91], "900 K": [-706, -508, -311, -128]}, "seebeck_coefficient_with_scattering_by_density_of_states_microvolt_per_K": {"300 K": [-534, -338, -160, -25], "600 K": [-622, -424, -230, -53], "900 K": [-664, -466, -269, -82]}, "seebeck_coefficient_by_axis_microvolt_per_K": {"best conducting": {"300 K": [-589, -391, -199, -41], "600 K": [-659, -461, -264, -83], "900 K": [-700, -502, -304, -119]}, "second": {"300 K": [-589, -391, -199, -49], "600 K": [-665, -467, -271, -94], "900 K": [-710, -511, -314, -129]}, "third": {"300 K": [-545, -348, -161, -55], "600 K": [-643, -446, -255, -129], "900 K": [-728, -530, -338, -185]}}, "conductivity_over_relaxation_time_1e18_per_ohm_m_s": {"300 K": [0.04, 0.4, 4.0, 34], "600 K": [0.037, 0.37, 3.7, 32], "900 K": [0.034, 0.34, 3.4, 30]}, "conductivity_over_relaxation_time_by_axis_1e18_per_ohm_m_s": {"best conducting": {"300 K": [0.062, 0.62, 6.3, 55], "600 K": [0.059, 0.59, 5.9, 50], "900 K": [0.054, 0.53, 5.3, 45]}, "second": {"300 K": [0.045, 0.45, 4.6, 43], "600 K": [0.044, 0.44, 4.4, 41], "900 K": [0.042, 0.42, 4.1, 37]}, "third": {"300 K": [0.011, 0.11, 0.97, 5.8], "600 K": [0.0082, 0.082, 0.78, 6.5], "900 K": [0.0076, 0.076, 0.74, 7.3]}}, "fermi_level_above_the_conduction_band_bottom_eV": {"300 K": [-0.11, -0.05, 0.02, 0.18], "600 K": [-0.27, -0.15, -0.02, 0.17], "900 K": [-0.46, -0.28, -0.09, 0.15]}, "conductivity_mass_in_electron_masses": {"300 K": [0.71, 0.71, 0.71, 0.82], "600 K": [0.75, 0.75, 0.76, 0.87], "900 K": [0.82, 0.82, 0.83, 0.94]}, "seebeck_mass_in_electron_masses": {"300 K": [2.0, 2.0, 2.0, 1.5], "600 K": [1.8, 1.8, 1.8, 1.6], "900 K": [1.7, 1.7, 1.7, 1.6]}, "highest_power_factor_over_relaxation_time_1e10_W_per_m_K2_s": {"300 K": 16, "600 K": 34, "900 K": 51}, "doping_at_that_power_factor_per_cm3": {"300 K": 2e+20, "600 K": 4e+20, "900 K": 6e+20}, "seebeck_coefficient_at_that_power_factor_microvolt_per_K": {"300 K": -154, "600 K": -163, "900 K": -164}, "gap_of_these_bands_eV": 2.63}, "ground_state": {"method": "r²SCAN+rVV10", "program": "dft", "energy_above_hull_meV_per_atom": 28, "magnetic_order": "none"}, "notes_on_the_results": {"notes": ["The bands are r²SCAN's, corrected by a fit to HSE06's own levels at 39 k-points. Near the edges the fit misses a point that is left out of it by about 5 meV, on average.", "The bands have a gap of 2.63 eV, against a gap of 2.15 eV in r²SCAN with spin–orbit coupling.", "Within 0.3 eV of their bottom, the conduction bands have minima at a point near k = (0.27, 0, −0.47) (2 valleys), at a point near k = (0.25, 0, −0.5) (2 valleys, 0.02 eV higher) and at a point near k = (0.45, 0, −0.52) (2 valleys, 0.26 eV higher). Here k is in the reciprocal axes of the conventional cell. Valleys with a barrier of under 15 meV between them count as one.", "The remaining notes are on the crystal's structure and ground state.", "The crystal's relaxation moved far from the starting structure."], "on_the_method": {"known_error": "In our only tests with gaps over 1 eV in r²SCAN, on three oxides and TiCoSb, whose gaps reach 2.2 eV, it fell short of all 14 measured coefficients, typically by a third."}}, "run_times": {"this_property": ["r²SCAN single point, 2 runs (12 atoms): 10 s (36 k-points) and 18 s (120 k-points) on 4 vCPUs (Intel Xeon).", "r²SCAN single point with band energies, 5 runs (12 atoms, 36 k-points): from 7 s (bands at 15 k-points) to 19 s (bands at 76 k-points) on 4 vCPUs, summing to 61 s.", "r²SCAN single point with band energies (12 atoms, 36 k-points, bands at 15 k-points): 3 s on one H100 GPU.", "r²SCAN+SOC single point with band energies, 7 runs (12 atoms, 36 k-points): from 12 s (bands at 9 k-points) to 43 s (bands at 101 k-points) on 16 vCPUs (AMD EPYC), summing to 3.4 min.", "Gaussian-process model of a hybrid's correction to the bands, 3 runs: 2 to 4 s each on 4 vCPUs (AMD EPYC), summing to 9 s.", "HSE06+SOC single point with band energies, 2 runs (12 atoms, 20 k-points, light settings): 2.8 min (bands at 12 k-points) and 4.1 min (bands at 18 k-points) on 16 vCPUs (AMD EPYC).", "BoltzTraP2, band interpolation and Boltzmann transport (12 atoms, 11 bands, 380 irreducible k-points): 7 s on 4 vCPUs (AMD EPYC).", "BoltzTraP2, band interpolation and search for valleys (12 atoms, 11 bands, 380 irreducible k-points): 5 s on 4 vCPUs (AMD EPYC).", "Together these used 2.9 vCPU-hours and 3 s of an H100."]}}